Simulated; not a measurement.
{"series": "Quadrupole couplings: oxygen vacancies in amorphous In–Ga–Zn oxides with In:Ga = 1:2", "what_changes": "Zn's share of the cations, and the rate of cooling where the members' names differ in it", "about": "These values are gathered from the members' own records, and the series may have further members that aren't given here. A pair of members is compared in the methods that have both. The methods disagree on it if two put it in opposite orders, each by more than any stated margin, and it's otherwise too close to tell if one is within that margin. Signs are counted likewise. A percentage is null where the mean size is within the margin. Agreement between methods doesn't show that they're right.", "quantities": [{"quantity": "the mean over a film of the size of ¹¹⁵In's C_Q at a metal with a share of the trapped electrons at charge 0, in MHz", "methods_and_checks": ["Plane-wave PAW DFT in VASP 6.6.1, with the potentials In_d, Ga_d_GW, Zn, O and H, at 450 eV, in a periodic amorphous cell of about 72 metal atoms, made self-consistent at the one k-point (¼, ¼, ¼). Each run begins with a rough one in PBEsol, which in a charged cell gives a BRMIX warning, as it starts from neutral atoms. Every run is a single point at a structure that r²SCAN relaxed in our DFT code, in a cell that a learned potential had quenched. A defect's structure is a minimum from a search about one site. It needn't be the lowest there, nor its charge the stable one. The cell has one defect for about 100 O, and a uniform background cancels any charge. Its O are matched to the perfect film's by the least movement, which also names any vacant site, and a distance from the defect is from the nearest of that site and its H. r²SCAN and LAK are meta-GGAs, and HSE06 is a screened hybrid. A quadrupole coupling, as NMR sees it, is C_Q = eQV_zz/h, where V_zz is the largest principal value in size of the electric field gradient at the nucleus, with the atoms at rest and no spin. η is that tensor's asymmetry, from 0 to 1, and near 1 the sign of C_Q means little. Q is 2.85783 for ²H, −25.58 for ¹⁷O, 772 for ¹¹⁵In, 107 for ⁷¹Ga and 122 for ⁶⁷Zn, in mb (Pyykkö, Mol. Phys. 116, 1328, 2018), the last good to 8%. The cores are frozen, so their polarisation is left out. The atoms described are any H, any hydroxyl's O, the nearest metal to any H on metal and, where electrons are trapped, the nearby metal or pair of metals whose spheres gain most s electrons in r²SCAN. Beside an H, those must also match the metals that hold the electrons in our DFT code. If that leaves no O or no metal, the most changed one is added, which is that within 4 Å whose 1s level the defect moves most, up or down. In, Ga and Zn count as bonded to O within 2.65, 2.35 and 2.5 Å, and to H within 2.45, 2.2 and 2.25, and H to O within 1.3. Against PySCF's r²SCAN with all electrons in 11 small molecules, the gradients at In, Ga and Zn were on average 10 to 12% too small with the usual potentials, and 2 to 4% with semicore ones, which free the next s and p shells. With either they were about 4% too small at O, and 3% too large at H. In four cells of amorphous InGaZnO₄, semicore potentials raised In's by 10%, Ga's by 9% and Zn's by 4%. No value here is corrected for that. In five defects' cells with the usual potentials, a cutoff of 600 eV or four k-points moved an element's in r²SCAN by under 1% on average. No larger cell was tried, and no second code has repeated a film. Against seven measured couplings of Zn, Ga and O in crystalline oxides and hydroxides, r²SCAN's median miss was 20%, which misses our bar of 15%, LAK's 20% and HSE06's 18%. r²SCAN's were 20 to 26% too small at three Ga, 43% at the one Zn, and up to 17% too large at three O. With semicore potentials, which we tried afterwards, its median miss was 18%. We found none at In or H, or in a film. Sites with no such form, which can be most of them, give no value. Two sites that lead to one form count once, and a quantity is over those that have it in all its methods. The methods share their atoms, so they can agree on a difference that is only the sample's scatter."], "members": [{"member": "In:Ga:Zn = 1:2:0, cooled at 10 K/ps", "note": "Over 25 values, with a standard error of about 20. In 2, the form leaves a lasting rearrangement of the film. In 1, the form is shallow in r²SCAN, and may ionise in a larger cell.", "r²SCAN": 298.0, "LAK": 304.0, "HSE06": 317.0}, {"member": "In:Ga:Zn = 1:2:1, cooled at 10 K/ps", "note": "Over 17 values, with a standard error of about 21. In 5, the form leaves a lasting rearrangement of the film.", "r²SCAN": 285.0, "LAK": 292.0, "HSE06": 304.0}], "agreement": {"margin": 30.0, "all methods": {"on_each_member's_sign": {"agree": 2, "disagree": 0}, "on_each_pair's_order": {"agree": 0, "disagree": 0, "too_close_to_tell": 1}}, "LAK against r²SCAN": {"on_each_member's_sign": {"agree": 2, "disagree": 0}, "on_each_pair's_order": {"agree": 0, "disagree": 0, "too_close_to_tell": 1}, "mean_difference": 6.5, "mean_absolute_difference_as_percent_of_the_mean_size": 2.2, "mean_absolute_difference_in_changes_between_members_as_percent_of_their_mean_size": null}, "HSE06 against r²SCAN": {"on_each_member's_sign": {"agree": 2, "disagree": 0}, "on_each_pair's_order": {"agree": 0, "disagree": 0, "too_close_to_tell": 1}, "mean_difference": 19.0, "mean_absolute_difference_as_percent_of_the_mean_size": 6.5, "mean_absolute_difference_in_changes_between_members_as_percent_of_their_mean_size": null}}}, {"quantity": "the mean over a film of the size of ¹¹⁵In's C_Q at the most changed metal within 4 Å at charge +2, in MHz", "methods_and_checks": ["Plane-wave PAW DFT in VASP 6.6.1, with the potentials In_d, Ga_d_GW, Zn, O and H, at 450 eV, in a periodic amorphous cell of about 72 metal atoms, made self-consistent at the one k-point (¼, ¼, ¼). Each run begins with a rough one in PBEsol, which in a charged cell gives a BRMIX warning, as it starts from neutral atoms. Every run is a single point at a structure that r²SCAN relaxed in our DFT code, in a cell that a learned potential had quenched. A defect's structure is a minimum from a search about one site. It needn't be the lowest there, nor its charge the stable one. The cell has one defect for about 100 O, and a uniform background cancels any charge. Its O are matched to the perfect film's by the least movement, which also names any vacant site, and a distance from the defect is from the nearest of that site and its H. r²SCAN and LAK are meta-GGAs, and HSE06 is a screened hybrid. A quadrupole coupling, as NMR sees it, is C_Q = eQV_zz/h, where V_zz is the largest principal value in size of the electric field gradient at the nucleus, with the atoms at rest and no spin. η is that tensor's asymmetry, from 0 to 1, and near 1 the sign of C_Q means little. Q is 2.85783 for ²H, −25.58 for ¹⁷O, 772 for ¹¹⁵In, 107 for ⁷¹Ga and 122 for ⁶⁷Zn, in mb (Pyykkö, Mol. Phys. 116, 1328, 2018), the last good to 8%. The cores are frozen, so their polarisation is left out. The atoms described are any H, any hydroxyl's O, the nearest metal to any H on metal and, where electrons are trapped, the nearby metal or pair of metals whose spheres gain most s electrons in r²SCAN. Beside an H, those must also match the metals that hold the electrons in our DFT code. If that leaves no O or no metal, the most changed one is added, which is that within 4 Å whose 1s level the defect moves most, up or down. In, Ga and Zn count as bonded to O within 2.65, 2.35 and 2.5 Å, and to H within 2.45, 2.2 and 2.25, and H to O within 1.3. Against PySCF's r²SCAN with all electrons in 11 small molecules, the gradients at In, Ga and Zn were on average 10 to 12% too small with the usual potentials, and 2 to 4% with semicore ones, which free the next s and p shells. With either they were about 4% too small at O, and 3% too large at H. In four cells of amorphous InGaZnO₄, semicore potentials raised In's by 10%, Ga's by 9% and Zn's by 4%. No value here is corrected for that. In five defects' cells with the usual potentials, a cutoff of 600 eV or four k-points moved an element's in r²SCAN by under 1% on average. No larger cell was tried, and no second code has repeated a film. Against seven measured couplings of Zn, Ga and O in crystalline oxides and hydroxides, r²SCAN's median miss was 20%, which misses our bar of 15%, LAK's 20% and HSE06's 18%. r²SCAN's were 20 to 26% too small at three Ga, 43% at the one Zn, and up to 17% too large at three O. With semicore potentials, which we tried afterwards, its median miss was 18%. We found none at In or H, or in a film. Sites with no such form, which can be most of them, give no value. Two sites that lead to one form count once, and a quantity is over those that have it in all its methods. The methods share their atoms, so they can agree on a difference that is only the sample's scatter."], "members": [{"member": "In:Ga:Zn = 1:2:0, cooled at 10 K/ps", "note": "Over 16 values, with a standard error of about 22. In 4, the form lies over another that a wider search found at its site. In 8, the form leaves a lasting rearrangement of the film.", "r²SCAN": 278.0, "LAK": 275.0, "HSE06": 293.0}, {"member": "In:Ga:Zn = 1:2:1, cooled at 10 K/ps", "note": "Over 6 values, with a standard error of about 27. In 3, the form leaves a lasting rearrangement of the film. In 1, the form lies over another that a wider search found at its site. In 1, the form relaxes to another structure in HSE06.", "r²SCAN": 231.0, "LAK": 227.0, "HSE06": 244.0}], "agreement": {"margin": 38.0, "all methods": {"on_each_member's_sign": {"agree": 2, "disagree": 0}, "on_each_pair's_order": {"agree": 1, "disagree": 0}}, "LAK against r²SCAN": {"on_each_member's_sign": {"agree": 2, "disagree": 0}, "on_each_pair's_order": {"agree": 1, "disagree": 0}, "mean_difference": -3.5, "mean_absolute_difference_as_percent_of_the_mean_size": 1.4, "mean_absolute_difference_in_changes_between_members_as_percent_of_their_mean_size": 2.1}, "HSE06 against r²SCAN": {"on_each_member's_sign": {"agree": 2, "disagree": 0}, "on_each_pair's_order": {"agree": 1, "disagree": 0}, "mean_difference": 14.0, "mean_absolute_difference_as_percent_of_the_mean_size": 5.5, "mean_absolute_difference_in_changes_between_members_as_percent_of_their_mean_size": 4.3}}}, {"quantity": "the mean over a film of the size of ¹⁷O's C_Q at the most changed O within 4 Å at charge +2, in MHz", "methods_and_checks": ["Plane-wave PAW DFT in VASP 6.6.1, with the potentials In_d, Ga_d_GW, Zn, O and H, at 450 eV, in a periodic amorphous cell of about 72 metal atoms, made self-consistent at the one k-point (¼, ¼, ¼). Each run begins with a rough one in PBEsol, which in a charged cell gives a BRMIX warning, as it starts from neutral atoms. Every run is a single point at a structure that r²SCAN relaxed in our DFT code, in a cell that a learned potential had quenched. A defect's structure is a minimum from a search about one site. It needn't be the lowest there, nor its charge the stable one. The cell has one defect for about 100 O, and a uniform background cancels any charge. Its O are matched to the perfect film's by the least movement, which also names any vacant site, and a distance from the defect is from the nearest of that site and its H. r²SCAN and LAK are meta-GGAs, and HSE06 is a screened hybrid. A quadrupole coupling, as NMR sees it, is C_Q = eQV_zz/h, where V_zz is the largest principal value in size of the electric field gradient at the nucleus, with the atoms at rest and no spin. η is that tensor's asymmetry, from 0 to 1, and near 1 the sign of C_Q means little. Q is 2.85783 for ²H, −25.58 for ¹⁷O, 772 for ¹¹⁵In, 107 for ⁷¹Ga and 122 for ⁶⁷Zn, in mb (Pyykkö, Mol. Phys. 116, 1328, 2018), the last good to 8%. The cores are frozen, so their polarisation is left out. The atoms described are any H, any hydroxyl's O, the nearest metal to any H on metal and, where electrons are trapped, the nearby metal or pair of metals whose spheres gain most s electrons in r²SCAN. Beside an H, those must also match the metals that hold the electrons in our DFT code. If that leaves no O or no metal, the most changed one is added, which is that within 4 Å whose 1s level the defect moves most, up or down. In, Ga and Zn count as bonded to O within 2.65, 2.35 and 2.5 Å, and to H within 2.45, 2.2 and 2.25, and H to O within 1.3. Against PySCF's r²SCAN with all electrons in 11 small molecules, the gradients at In, Ga and Zn were on average 10 to 12% too small with the usual potentials, and 2 to 4% with semicore ones, which free the next s and p shells. With either they were about 4% too small at O, and 3% too large at H. In four cells of amorphous InGaZnO₄, semicore potentials raised In's by 10%, Ga's by 9% and Zn's by 4%. No value here is corrected for that. In five defects' cells with the usual potentials, a cutoff of 600 eV or four k-points moved an element's in r²SCAN by under 1% on average. No larger cell was tried, and no second code has repeated a film. Against seven measured couplings of Zn, Ga and O in crystalline oxides and hydroxides, r²SCAN's median miss was 20%, which misses our bar of 15%, LAK's 20% and HSE06's 18%. r²SCAN's were 20 to 26% too small at three Ga, 43% at the one Zn, and up to 17% too large at three O. With semicore potentials, which we tried afterwards, its median miss was 18%. We found none at In or H, or in a film. Sites with no such form, which can be most of them, give no value. Two sites that lead to one form count once, and a quantity is over those that have it in all its methods. The methods share their atoms, so they can agree on a difference that is only the sample's scatter."], "members": [{"member": "In:Ga:Zn = 1:2:0, cooled at 10 K/ps", "note": "Over 37 values, with a standard error of about 0.29. In 16, the form leaves a lasting rearrangement of the film. In 12, the form lies over another that a wider search found at its site.", "r²SCAN": 4.87, "LAK": 4.59, "HSE06": 5.04}, {"member": "In:Ga:Zn = 1:2:1, cooled at 10 K/ps", "note": "Over 34 values, with a standard error of about 0.25. In 12, the form leaves a lasting rearrangement of the film. In 4, the form lies over another that a wider search found at its site. In 2, the form relaxes to another structure in HSE06.", "r²SCAN": 4.23, "LAK": 4.0, "HSE06": 4.37}], "agreement": {"margin": 0.41, "all methods": {"on_each_member's_sign": {"agree": 2, "disagree": 0}, "on_each_pair's_order": {"agree": 1, "disagree": 0}}, "LAK against r²SCAN": {"on_each_member's_sign": {"agree": 2, "disagree": 0}, "on_each_pair's_order": {"agree": 1, "disagree": 0}, "mean_difference": -0.255, "mean_absolute_difference_as_percent_of_the_mean_size": 5.6, "mean_absolute_difference_in_changes_between_members_as_percent_of_their_mean_size": 7.8}, "HSE06 against r²SCAN": {"on_each_member's_sign": {"agree": 2, "disagree": 0}, "on_each_pair's_order": {"agree": 1, "disagree": 0}, "mean_difference": 0.155, "mean_absolute_difference_as_percent_of_the_mean_size": 3.4, "mean_absolute_difference_in_changes_between_members_as_percent_of_their_mean_size": 4.7}}}, {"quantity": "the mean over a film of the size of ¹⁷O's C_Q at the most changed O within 4 Å at charge 0, in MHz", "methods_and_checks": ["Plane-wave PAW DFT in VASP 6.6.1, with the potentials In_d, Ga_d_GW, Zn, O and H, at 450 eV, in a periodic amorphous cell of about 72 metal atoms, made self-consistent at the one k-point (¼, ¼, ¼). Each run begins with a rough one in PBEsol, which in a charged cell gives a BRMIX warning, as it starts from neutral atoms. Every run is a single point at a structure that r²SCAN relaxed in our DFT code, in a cell that a learned potential had quenched. A defect's structure is a minimum from a search about one site. It needn't be the lowest there, nor its charge the stable one. The cell has one defect for about 100 O, and a uniform background cancels any charge. Its O are matched to the perfect film's by the least movement, which also names any vacant site, and a distance from the defect is from the nearest of that site and its H. r²SCAN and LAK are meta-GGAs, and HSE06 is a screened hybrid. A quadrupole coupling, as NMR sees it, is C_Q = eQV_zz/h, where V_zz is the largest principal value in size of the electric field gradient at the nucleus, with the atoms at rest and no spin. η is that tensor's asymmetry, from 0 to 1, and near 1 the sign of C_Q means little. Q is 2.85783 for ²H, −25.58 for ¹⁷O, 772 for ¹¹⁵In, 107 for ⁷¹Ga and 122 for ⁶⁷Zn, in mb (Pyykkö, Mol. Phys. 116, 1328, 2018), the last good to 8%. The cores are frozen, so their polarisation is left out. The atoms described are any H, any hydroxyl's O, the nearest metal to any H on metal and, where electrons are trapped, the nearby metal or pair of metals whose spheres gain most s electrons in r²SCAN. Beside an H, those must also match the metals that hold the electrons in our DFT code. If that leaves no O or no metal, the most changed one is added, which is that within 4 Å whose 1s level the defect moves most, up or down. In, Ga and Zn count as bonded to O within 2.65, 2.35 and 2.5 Å, and to H within 2.45, 2.2 and 2.25, and H to O within 1.3. Against PySCF's r²SCAN with all electrons in 11 small molecules, the gradients at In, Ga and Zn were on average 10 to 12% too small with the usual potentials, and 2 to 4% with semicore ones, which free the next s and p shells. With either they were about 4% too small at O, and 3% too large at H. In four cells of amorphous InGaZnO₄, semicore potentials raised In's by 10%, Ga's by 9% and Zn's by 4%. No value here is corrected for that. In five defects' cells with the usual potentials, a cutoff of 600 eV or four k-points moved an element's in r²SCAN by under 1% on average. No larger cell was tried, and no second code has repeated a film. Against seven measured couplings of Zn, Ga and O in crystalline oxides and hydroxides, r²SCAN's median miss was 20%, which misses our bar of 15%, LAK's 20% and HSE06's 18%. r²SCAN's were 20 to 26% too small at three Ga, 43% at the one Zn, and up to 17% too large at three O. With semicore potentials, which we tried afterwards, its median miss was 18%. We found none at In or H, or in a film. Sites with no such form, which can be most of them, give no value. Two sites that lead to one form count once, and a quantity is over those that have it in all its methods. The methods share their atoms, so they can agree on a difference that is only the sample's scatter."], "members": [{"member": "In:Ga:Zn = 1:2:0, cooled at 10 K/ps", "note": "Over 33 values, with a standard error of about 0.23. In 4, the form leaves a lasting rearrangement of the film. In 1, the form is shallow in r²SCAN, and may ionise in a larger cell.", "r²SCAN": 4.67, "LAK": 4.36, "HSE06": 4.85}, {"member": "In:Ga:Zn = 1:2:1, cooled at 10 K/ps", "note": "Over 32 values, with a standard error of about 0.24. In 7, the form leaves a lasting rearrangement of the film.", "r²SCAN": 4.92, "LAK": 4.61, "HSE06": 5.09}], "agreement": {"margin": 0.33, "all methods": {"on_each_member's_sign": {"agree": 2, "disagree": 0}, "on_each_pair's_order": {"agree": 0, "disagree": 0, "too_close_to_tell": 1}}, "LAK against r²SCAN": {"on_each_member's_sign": {"agree": 2, "disagree": 0}, "on_each_pair's_order": {"agree": 0, "disagree": 0, "too_close_to_tell": 1}, "mean_difference": -0.31, "mean_absolute_difference_as_percent_of_the_mean_size": 6.5, "mean_absolute_difference_in_changes_between_members_as_percent_of_their_mean_size": null}, "HSE06 against r²SCAN": {"on_each_member's_sign": {"agree": 2, "disagree": 0}, "on_each_pair's_order": {"agree": 0, "disagree": 0, "too_close_to_tell": 1}, "mean_difference": 0.175, "mean_absolute_difference_as_percent_of_the_mean_size": 3.6, "mean_absolute_difference_in_changes_between_members_as_percent_of_their_mean_size": null}}}, {"quantity": "the mean over a film of the size of ⁷¹Ga's C_Q at a metal with a share of the trapped electrons at charge 0, in MHz", "methods_and_checks": ["Plane-wave PAW DFT in VASP 6.6.1, with the potentials In_d, Ga_d_GW, Zn, O and H, at 450 eV, in a periodic amorphous cell of about 72 metal atoms, made self-consistent at the one k-point (¼, ¼, ¼). Each run begins with a rough one in PBEsol, which in a charged cell gives a BRMIX warning, as it starts from neutral atoms. Every run is a single point at a structure that r²SCAN relaxed in our DFT code, in a cell that a learned potential had quenched. A defect's structure is a minimum from a search about one site. It needn't be the lowest there, nor its charge the stable one. The cell has one defect for about 100 O, and a uniform background cancels any charge. Its O are matched to the perfect film's by the least movement, which also names any vacant site, and a distance from the defect is from the nearest of that site and its H. r²SCAN and LAK are meta-GGAs, and HSE06 is a screened hybrid. A quadrupole coupling, as NMR sees it, is C_Q = eQV_zz/h, where V_zz is the largest principal value in size of the electric field gradient at the nucleus, with the atoms at rest and no spin. η is that tensor's asymmetry, from 0 to 1, and near 1 the sign of C_Q means little. Q is 2.85783 for ²H, −25.58 for ¹⁷O, 772 for ¹¹⁵In, 107 for ⁷¹Ga and 122 for ⁶⁷Zn, in mb (Pyykkö, Mol. Phys. 116, 1328, 2018), the last good to 8%. The cores are frozen, so their polarisation is left out. The atoms described are any H, any hydroxyl's O, the nearest metal to any H on metal and, where electrons are trapped, the nearby metal or pair of metals whose spheres gain most s electrons in r²SCAN. Beside an H, those must also match the metals that hold the electrons in our DFT code. If that leaves no O or no metal, the most changed one is added, which is that within 4 Å whose 1s level the defect moves most, up or down. In, Ga and Zn count as bonded to O within 2.65, 2.35 and 2.5 Å, and to H within 2.45, 2.2 and 2.25, and H to O within 1.3. Against PySCF's r²SCAN with all electrons in 11 small molecules, the gradients at In, Ga and Zn were on average 10 to 12% too small with the usual potentials, and 2 to 4% with semicore ones, which free the next s and p shells. With either they were about 4% too small at O, and 3% too large at H. In four cells of amorphous InGaZnO₄, semicore potentials raised In's by 10%, Ga's by 9% and Zn's by 4%. No value here is corrected for that. In five defects' cells with the usual potentials, a cutoff of 600 eV or four k-points moved an element's in r²SCAN by under 1% on average. No larger cell was tried, and no second code has repeated a film. Against seven measured couplings of Zn, Ga and O in crystalline oxides and hydroxides, r²SCAN's median miss was 20%, which misses our bar of 15%, LAK's 20% and HSE06's 18%. r²SCAN's were 20 to 26% too small at three Ga, 43% at the one Zn, and up to 17% too large at three O. With semicore potentials, which we tried afterwards, its median miss was 18%. We found none at In or H, or in a film. Sites with no such form, which can be most of them, give no value. Two sites that lead to one form count once, and a quantity is over those that have it in all its methods. The methods share their atoms, so they can agree on a difference that is only the sample's scatter."], "members": [{"member": "In:Ga:Zn = 1:2:0, cooled at 10 K/ps", "note": "Over 38 values, with a standard error of about 1.2. In 5, the form leaves a lasting rearrangement of the film. In 1, the form is shallow in r²SCAN, and may ionise in a larger cell.", "r²SCAN": 20.5, "LAK": 21.6, "HSE06": 21.3}, {"member": "In:Ga:Zn = 1:2:1, cooled at 10 K/ps", "note": "Over 38 values, with a standard error of about 1.0. In 7, the form leaves a lasting rearrangement of the film.", "r²SCAN": 19.2, "LAK": 20.0, "HSE06": 20.0}], "agreement": {"margin": 1.7, "all methods": {"on_each_member's_sign": {"agree": 2, "disagree": 0}, "on_each_pair's_order": {"agree": 0, "disagree": 0, "too_close_to_tell": 1}}, "LAK against r²SCAN": {"on_each_member's_sign": {"agree": 2, "disagree": 0}, "on_each_pair's_order": {"agree": 0, "disagree": 0, "too_close_to_tell": 1}, "mean_difference": 0.95, "mean_absolute_difference_as_percent_of_the_mean_size": 4.8, "mean_absolute_difference_in_changes_between_members_as_percent_of_their_mean_size": null}, "HSE06 against r²SCAN": {"on_each_member's_sign": {"agree": 2, "disagree": 0}, "on_each_pair's_order": {"agree": 0, "disagree": 0, "too_close_to_tell": 1}, "mean_difference": 0.8, "mean_absolute_difference_as_percent_of_the_mean_size": 4.0, "mean_absolute_difference_in_changes_between_members_as_percent_of_their_mean_size": null}}}, {"quantity": "the mean over a film of the size of ⁷¹Ga's C_Q at the most changed metal within 4 Å at charge +2, in MHz", "methods_and_checks": ["Plane-wave PAW DFT in VASP 6.6.1, with the potentials In_d, Ga_d_GW, Zn, O and H, at 450 eV, in a periodic amorphous cell of about 72 metal atoms, made self-consistent at the one k-point (¼, ¼, ¼). Each run begins with a rough one in PBEsol, which in a charged cell gives a BRMIX warning, as it starts from neutral atoms. Every run is a single point at a structure that r²SCAN relaxed in our DFT code, in a cell that a learned potential had quenched. A defect's structure is a minimum from a search about one site. It needn't be the lowest there, nor its charge the stable one. The cell has one defect for about 100 O, and a uniform background cancels any charge. Its O are matched to the perfect film's by the least movement, which also names any vacant site, and a distance from the defect is from the nearest of that site and its H. r²SCAN and LAK are meta-GGAs, and HSE06 is a screened hybrid. A quadrupole coupling, as NMR sees it, is C_Q = eQV_zz/h, where V_zz is the largest principal value in size of the electric field gradient at the nucleus, with the atoms at rest and no spin. η is that tensor's asymmetry, from 0 to 1, and near 1 the sign of C_Q means little. Q is 2.85783 for ²H, −25.58 for ¹⁷O, 772 for ¹¹⁵In, 107 for ⁷¹Ga and 122 for ⁶⁷Zn, in mb (Pyykkö, Mol. Phys. 116, 1328, 2018), the last good to 8%. The cores are frozen, so their polarisation is left out. The atoms described are any H, any hydroxyl's O, the nearest metal to any H on metal and, where electrons are trapped, the nearby metal or pair of metals whose spheres gain most s electrons in r²SCAN. Beside an H, those must also match the metals that hold the electrons in our DFT code. If that leaves no O or no metal, the most changed one is added, which is that within 4 Å whose 1s level the defect moves most, up or down. In, Ga and Zn count as bonded to O within 2.65, 2.35 and 2.5 Å, and to H within 2.45, 2.2 and 2.25, and H to O within 1.3. Against PySCF's r²SCAN with all electrons in 11 small molecules, the gradients at In, Ga and Zn were on average 10 to 12% too small with the usual potentials, and 2 to 4% with semicore ones, which free the next s and p shells. With either they were about 4% too small at O, and 3% too large at H. In four cells of amorphous InGaZnO₄, semicore potentials raised In's by 10%, Ga's by 9% and Zn's by 4%. No value here is corrected for that. In five defects' cells with the usual potentials, a cutoff of 600 eV or four k-points moved an element's in r²SCAN by under 1% on average. No larger cell was tried, and no second code has repeated a film. Against seven measured couplings of Zn, Ga and O in crystalline oxides and hydroxides, r²SCAN's median miss was 20%, which misses our bar of 15%, LAK's 20% and HSE06's 18%. r²SCAN's were 20 to 26% too small at three Ga, 43% at the one Zn, and up to 17% too large at three O. With semicore potentials, which we tried afterwards, its median miss was 18%. We found none at In or H, or in a film. Sites with no such form, which can be most of them, give no value. Two sites that lead to one form count once, and a quantity is over those that have it in all its methods. The methods share their atoms, so they can agree on a difference that is only the sample's scatter."], "members": [{"member": "In:Ga:Zn = 1:2:0, cooled at 10 K/ps", "note": "Over 21 values, with a standard error of about 3.5. In 8, the form leaves a lasting rearrangement of the film. In 8, the form lies over another that a wider search found at its site.", "r²SCAN": 28.5, "LAK": 28.5, "HSE06": 29.5}, {"member": "In:Ga:Zn = 1:2:1, cooled at 10 K/ps", "note": "Over 16 values, with a standard error of about 3.4. In 6, the form leaves a lasting rearrangement of the film. In 2, the form lies over another that a wider search found at its site. In 1, the form relaxes to another structure in HSE06.", "r²SCAN": 29.0, "LAK": 29.0, "HSE06": 30.1}], "agreement": {"margin": 4.9, "all methods": {"on_each_member's_sign": {"agree": 2, "disagree": 0}, "on_each_pair's_order": {"agree": 0, "disagree": 0, "too_close_to_tell": 1}}, "LAK against r²SCAN": {"on_each_member's_sign": {"agree": 2, "disagree": 0}, "on_each_pair's_order": {"agree": 0, "disagree": 0, "too_close_to_tell": 1}, "mean_difference": 0.0, "mean_absolute_difference_as_percent_of_the_mean_size": 0.0, "mean_absolute_difference_in_changes_between_members_as_percent_of_their_mean_size": null}, "HSE06 against r²SCAN": {"on_each_member's_sign": {"agree": 2, "disagree": 0}, "on_each_pair's_order": {"agree": 0, "disagree": 0, "too_close_to_tell": 1}, "mean_difference": 1.05, "mean_absolute_difference_as_percent_of_the_mean_size": 3.7, "mean_absolute_difference_in_changes_between_members_as_percent_of_their_mean_size": null}}}]}